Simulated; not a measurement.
{"formula": "Pd3SbTe", "space_group": "Pmc2_1", "property": "Mössbauer parameters", "of": {"nucleus": "121Sb"}, "method": {"name": "r²SCAN", "program": "dft", "known_error": "In our tests its isomer shifts missed 16 measured ones by 0.5 mm/s on average, and its quadrupole couplings missed 83 measured ones of various elements, three of them Sb's, by 10% in the median."}, "notes": ["The parameters are for atoms at rest. Velocities are for the γ ray of 37.13 keV. The coupling is eQVzz, for the ground level's tabulated quadrupole moment Q of −543 mb (Stone, IAEA, INDC(NDS)-0833, 2021).", "The isomer shift is against InSb, from the density at the nucleus by a straight line that is fitted to the measured shifts of 16 sites. In our tests that line put InSb itself at +0.47 mm/s, and not at zero. How well it ranks similar crystals hasn't been tested.", "Spin–orbit coupling is left out, which can move the gradients at and beside Sb and Te. In our tests it moved some heavy elements' by next to nothing, and Bi's in Bi₂Se₃ by over half."], "values": {"sites": {"Sb": {"isomer_shift_mm_per_s": -0.23, "quadrupole_coupling_mm_per_s": -7.27, "Vzz_1e21_V_per_m2": 16.6, "asymmetry": 0.17, "Vzz_axis": "at 69° to its shortest bond (to Pd)"}}}, "structure": {"cell": {"a": 4.29, "b": 7.619, "c": 6.56}, "sites": [["Pd", "2a", 0, 0.0677, 0], ["Pd", "2a", 0, 0.2993, 0.3803], ["Pd", "2b", 0.5, 0.1894, 0.6498], ["Sb", "2b", 0.5, 0.1419, 0.2437], ["Te", "2a", 0, 0.3632, 0.7772]], "relaxed_in": "r²SCAN", "starting_structure": "a calculated one from the Alexandria database"}, "ground_state": {"method": "r²SCAN", "program": "dft", "energy_above_hull_meV_per_atom": 88, "magnetic_order": "none"}, "notes_on_the_results": {"notes": ["By Löwdin's projections, Sb's valence shell holds 1.67 s and 3.27 p electrons, of which the p orbital along the axis of Vzz holds 1.01 electrons, and the two across it 1.13 each on average. These counts move charge from anions to cations, so they compare only between sites with like neighbours, and to about 0.03 electron. In our tests an imbalance of under 0.2 electron followed the gradient poorly. In a few test crystals an s electron was worth about −19 mm/s of shift, and a p electron +1."]}, "run_times": {"this_property": ["r²SCAN single point with electric field gradients, 2 runs (10 atoms): 38 s (840 k-points) and 95 s (1,872 k-points) on 16 vCPUs (Intel Xeon).", "r²SCAN single point (10 atoms, 420 k-points): 2.0 min on 4 vCPUs (Intel Xeon).", "Together these used 44 vCPU-minutes."]}}